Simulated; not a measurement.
{"formula": "C16H20N2O", "space_group": "C2", "property": "relaxed structure and formation energy", "method": {"name": "r²SCAN+rVV10", "program": "dft", "known_error": "On molecular and organic crystals with hydrogen in our tests, none with a Hubbard U, it put 14 formation energies 0.1 eV per atom below their measured enthalpies, and made volumes 5% too small, on average. Its competing phases and elements may have used any of our builds. Put on one zero, their energies agreed within 0.13 meV per atom in nine of ten, but about one magnetic run in fifty ended in another state."}, "notes": ["The hull is built from a list of measured and predicted phases of these elements, in the same method. Most of those were relaxed by a learned potential and then loosely by DFT, which in a few left the potential's cell as it was.", "The formation energy leaves out zero-point energy, which matters with so much hydrogen, and in our tests those of compounds rich in N–H bonds lay 0.06 to 0.19 eV per atom below their measured enthalpies.", "The cohesive energy is relative to free atoms, and not to free molecules.", "An organic compound can lie far above the hull and still keep, since its bonds change only over high barriers.", "The groups are judged by their atoms' distances, and leave out bonds to metals.", "A label such as C1 counts that element's sites, in the structure's order.", "The formation energy is relative to graphite, H₂ molecules, O₂ molecules and N₂ molecules.", "Our list of phases has no other structure of this formula, so none was compared.", "In a crystal of molecules, the gap in r²SCAN+rVV10 was typically 35 to 45% narrower than by G₀W₀ in our tests."], "caution": "Some of these results are doubtful; see the notes after them.", "structure": {"cell": {"a": 19.794, "b": 4.815, "c": 16.442, "beta": 117.28}, "sites": [["C", "4c", 0.0014, 0.0129, 0.2569], ["C", "4c", -0.0036, 0.7644, 0.1384], ["C", "4c", 0.0315, 1, 0.84], ["C", "4c", 0.0482, 0.785, 0.2919], ["C", "4c", 0.0672, 0.7913, 0.4531], ["C", "4c", 0.099, 0.7014, 0.3886], ["C", "4c", 0.1311, 0.2978, 0.0716], ["C", "4c", 0.1474, 0.2751, 0.6961], ["C", "4c", 0.1609, 0.1021, 0.141], ["C", "4c", 0.1794, 0.8221, 0.4211], ["C", "4c", 0.1783, 0.4356, 0.0428], ["C", "4c", 0.2146, 0.6761, 0.8462], ["C", "4c", 0.2145, 0.7111, 0.3634], ["C", "4c", 0.2327, 0.3227, 0.7415], ["C", "4c", 0.2385, 0.039, 0.1832], ["C", "4c", 0.2446, 0.8737, 0.9158], ["H", "4c", 0.0141, 0.6781, 0.9268], ["H", "4c", 0.008, 0.1715, 0.7031], ["H", "4c", 0.0106, 0.7046, 0.4318], ["H", "4c", 0.0626, 0.0175, 0.4546], ["H", "4c", 0.0712, 0.145, 0.8884], ["H", "4c", 0.0725, 0.457, 0.2242], ["H", "4c", 0.0705, 0.3406, 0.0394], ["H", "4c", 0.1046, 0.7223, 0.5228], ["H", "4c", 0.1045, 0.4746, 0.3909], ["H", "4c", 0.1301, 0.197, 0.746], ["H", "4c", 0.1161, 0.4665, 0.6661], ["H", "4c", 0.1321, 0.1198, 0.6422], ["H", "4c", 0.1236, -0.004, 0.1629], ["H", "4c", 0.1553, 0.5899, 0.9889], ["H", "4c", 0.1541, 0.6332, 0.8149], ["H", "4c", 0.1762, 0.0487, 0.4176], ["H", "4c", 0.2151, 0.7629, 0.4924], ["H", "4c", 0.2075, 0.9809, 0.9376], ["H", "4c", 0.2346, 0.1044, 0.3347], ["H", "4c", 0.2605, 0.125, 0.771], ["O", "4c", 0.2158, 0.4574, 0.3508], ["N", "4c", 0.045, 0.6382, 0.2188], ["N", "4c", 0.241, 0.8987, 0.3253]], "relaxed_in": "r²SCAN+rVV10", "before_relaxation": {"source": "a measured one from the Crystallography Open Database", "space_group": "C2", "cell": {"a": 20.059, "b": 4.868, "c": 16.912, "beta": 115.89}, "sites": [["C", "4c", 0.0019, 0, 0.2555], ["C", "4c", 0.0041, 0.7513, 0.149], ["C", "4c", 0.0285, 0.9649, 0.8364], ["C", "4c", 0.0518, 0.7968, 0.2947], ["C", "4c", 0.0688, 0.8356, 0.4497], ["C", "4c", 0.1025, 0.7368, 0.3893], ["C", "4c", 0.1366, 0.2901, 0.073], ["C", "4c", 0.1436, 0.3629, 0.6873], ["C", "4c", 0.1666, 0.1152, 0.1442], ["C", "4c", 0.1789, 0.8636, 0.4169], ["C", "4c", 0.1808, 0.4313, 0.045], ["C", "4c", 0.2134, 0.717, 0.8422], ["C", "4c", 0.2162, 0.7566, 0.3628], ["C", "4c", 0.2268, 0.3763, 0.7353], ["C", "4c", 0.2427, 0.0752, 0.1875], ["C", "4c", 0.2443, 0.8952, 0.9132], ["H", "4c", 0.0052, 0.6798, 0.9071], ["H", "4c", 0.0106, 0.1424, 0.715], ["H", "4c", 0.0201, 0.7506, 0.4318], ["H", "4c", 0.0634, 0.0358, 0.4457], ["H", "4c", 0.0655, 0.0756, 0.8796], ["H", "4c", 0.078, 0.5107, 0.236], ["H", "4c", 0.0844, 0.3123, 0.0432], ["H", "4c", 0.1014, 0.7835, 0.5105], ["H", "4c", 0.1087, 0.5331, 0.396], ["H", "4c", 0.1238, 0.2889, 0.7266], ["H", "4c", 0.1238, 0.5478, 0.6682], ["H", "4c", 0.1292, 0.2433, 0.6358], ["H", "4c", 0.135, 0.0214, 0.1637], ["H", "4c", 0.1597, 0.5541, 0.9967], ["H", "4c", 0.1612, 0.6927, 0.8138], ["H", "4c", 0.174, 0.0657, 0.4103], ["H", "4c", 0.2103, 0.8222, 0.4796], ["H", "4c", 0.2132, 0.9924, 0.9327], ["H", "4c", 0.2336, 0.1147, 0.3304], ["H", "4c", 0.2447, 0.1885, 0.759], ["O", "4c", 0.2212, 0.51, 0.3534], ["N", "4c", 0.0539, 0.6478, 0.2286], ["N", "4c", 0.2417, 0.9442, 0.3257]]}}, "values": {"formation_energy_eV_per_atom": -0.131, "energy_above_hull_meV_per_atom": 127, "cohesive_energy_eV_per_atom": 4.81, "band_gap_eV": 3.67, "gap_is_direct": true, "least_direct_gap_eV": 3.67, "density_g_per_cm3": 1.22, "volume_Å3_per_atom": 8.93, "magnetic_order": "none", "covalent_groups_of_non_metals_per_formula_unit": {"C16H20N2O": 1}, "dimensions_of_bonding": 0, "is_polar": true, "nearest_neighbours_Å": {"H–N": 1.01, "C–H": 1.08, "C–O": 1.24, "C–N": 1.34, "C–C": 1.38}, "neighbours": {"C1, C3, C7, C9, C11, C12 and C16": "1 H at 1.08 to 1.09 Å and 2 C at 1.38 to 1.42 Å (C–C–C 107 to 121°)", "C2": "1 H at 1.08 Å, 1 N at 1.37 Å and 1 C at 1.38 Å (N–C–C 108°)", "C4": "1 N at 1.37 Å and 2 C at 1.38 and 1.50 Å", "C5 and C8": "3 H at 1.09 Å and 1 C at 1.52 Å", "C6": "1 H at 1.10 Å and 3 C (1 at 1.50, 1 at 1.52 and 1 at 1.54 Å)", "C10": "2 H at 1.09 Å (108° apart) and 2 C at 1.51 and 1.54 Å (C–C–C 110°)", "C13": "1 O at 1.24 Å, 1 N at 1.34 Å (O–C–N 123°) and 1 C at 1.51 Å", "C14": "1 H at 1.10 Å, 1 N at 1.46 Å and 2 C at 1.52 Å", "C15": "3 C (1 at 1.39, 1 at 1.40 and 1 at 1.52 Å)", "H1, H2, H3, H4, H5, H7, H8, H9, H10, H11, H12, H13, H14, H15, H16, H17, H18 and H20": "1 C at 1.08 to 1.10 Å", "H6": "1 N at 1.01 Å, facing 1 O at 2.64 Å (N–H···O 114°)", "H19": "1 N at 1.02 Å, facing 1 O at 1.79 Å (N–H···O 175°)", "O": "1 C at 1.24 Å", "N1 and N2": "1 H at 1.01 to 1.02 Å and 2 C at 1.34 to 1.46 Å (C–N–C 110 to 122°)"}, "lowest_mixture_of_other_formulas": [{"formula": "CH4", "space_group": "I-43m", "share_of_atoms": 0.385, "formation_energy_eV_per_atom": -0.258, "structure_is_from": "the Materials Project"}, {"formula": "C", "share_of_atoms": 0.333}, {"formula": "NH3·H2O", "space_group": "Pbca", "share_of_atoms": 0.179, "formation_energy_eV_per_atom": -0.675}, {"formula": "NH3", "space_group": "P2_13", "share_of_atoms": 0.103, "formation_energy_eV_per_atom": -0.365, "structure_is_from": "the Materials Project"}], "energy_above_that_mixture_meV_per_atom": 127}, "measured": ["The calculation began from the structure of COD 4111796 (Journal of the American Chemical Society, 2005, doi:10.1021/ja052433d)."], "notes_on_the_results": {"notes": ["DFT reaches this structure both by itself and after a learned potential has taken the relaxation's first steps. No distortion of lower symmetry was looked for, except any that an order of spins or orbitals brings, so the crystal may be unstable against one.", "The crystal's relaxation moved far from the starting structure.", "Its volume ends 6% smaller than in the measured structure from which it began. The calculation leaves out thermal and zero-point expansion.", "The strongest bonds, judged by their lengths, form separate C₁₆H₂₀ON₂ groups, and the shortest contact between those is H–O at 1.79 Å. Between atoms other than H it is O–N at 2.80 Å.", "No moments survive from a start with parallel spins.", "The band gap is direct, at the zone-boundary point k = (1, 0, −0.5). The valence bands are as high at Γ, to within 0.01 eV. Here k is in the reciprocal axes of the conventional cell."]}, "run_times": {"relaxation_and_ground_state": ["The learned potential PET-MAD, first guess at the structure, which DFT may not use (78 atoms): 27 s on 4 vCPUs (Intel Xeon).", "r²SCAN+rVV10 single point, 2 runs (78 atoms, 24 k-points, spin-polarised): 45 to 57 s each on 16 vCPUs (Intel Xeon).", "r²SCAN+rVV10 relaxation, 3 runs (78 atoms): from 27 s (54 k-points, 2 steps) to 1.7 min (24 k-points, 14 steps) on 16 vCPUs, summing to 2.8 min.", "r²SCAN+rVV10 single point with band energies, 2 runs (78 atoms, 24 k-points): 19 s (bands at 10 k-points) and 69 s (bands at 62 k-points) on 16 vCPUs (Intel Xeon).", "Together these used 98 vCPU-minutes."]}}